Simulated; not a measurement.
{"formula": "CaPd3O6", "space_group": "Cmmm", "property": "orbital make-up of the electronic states", "method": {"name": "r²SCAN, with Löwdin's projections of the states", "program": "our DFT code", "known_error": "In our tests on 61 crystals, our DFT code and VASP agreed within 0.05 eV on a centre and 1 point on a share nine times in ten, but another choice of orbitals often changes a share by 10 to 60% of itself, and typically moves a centre by 0.1 eV, or by 0.3 for an early metal's d and 0.7 for a metal's p."}, "notes": ["Our DFT code projects the states on free atoms' orbitals, made orthogonal by Löwdin's method, and our own script averages over energy, so counts and shares are approximate.", "A shell's centre is the mean energy of the middle 80% of its filled states, over all its element's atoms, and its marks are the means around their 10% and 90% points. Its count includes its share of the bonds, so a formally empty shell has one too.", "What a shell has below the lowest energy that is counted, as in the 2s bands of N, O and F, is left out, so its count can be short.", "Energies are from the valence-band top, and states are counted down to −12 eV. A shell may have gaps between its marks, so its centre is a mean and needn't be a level. Weight in a distant band can pull a mark far out, and the centre too.", "The shares of the highest filled and the lowest empty state are means over any states that are degenerate with them. Those within 0.3 eV can differ, since a flatter band nearby can outweigh that state.", "The rest of the states lies in shells that aren't named, such as most elements' outer s, or in no orbital, as between the atoms. Most metals' empty p shells aren't projected on, so their neighbours' counts and shares take in part of that weight.", "The empty d shell of Ca is projected on for the shares, and not for the counts.", "The d shell of Ca is wide enough to take in part of the neighbours' states, so its weight in the filled states can be too high."], "caution": "The crystal's structure or ground state is in some doubt; see the notes after the results.", "structure": {"cell": {"a": 7.213, "b": 10.159, "c": 3.174}, "sites": [["Ca", "2a", 0, 0, 0], ["Pd", "2b", 0.5, 0, 0], ["Pd", "4f", 0.25, 0.25, 0.5], ["O", "4j", 0, 0.1653, 0.5], ["O", "8p", 0.2052, 0.3711, 0]], "relaxed_in": "r²SCAN", "starting_structure": "a calculated one from the Open Quantum Materials Database"}, "values": {"filled_shells": {"Pd 4d": {"electrons_per_atom": 8.1, "centre_eV": -3.64, "lower_mark_eV": -6.7, "upper_mark_eV": -1.1}, "O 2p": {"electrons_per_atom": 4.9, "centre_eV": -3.79, "lower_mark_eV": -6.7, "upper_mark_eV": -1.1}}, "shares_within_0.3_eV_of_the_valence_band_top_percent": {"Pd 4d": 59, "O 2p": 34, "the rest": 7}, "shares_within_0.3_eV_of_the_conduction_band_bottom_percent": {"Pd 4d": 50, "O 2p": 39, "Ca 3d": 1, "the rest": 10}, "shares_of_the_highest_filled_state_percent": {"Pd 4d": 66, "O 2p": 27, "the rest": 7}, "shares_of_the_lowest_empty_state_percent": {"Pd 4d": 50, "O 2p": 38, "Ca 3d": 1, "the rest": 10}}, "ground_state": {"method": "r²SCAN", "program": "our DFT code", "energy_above_hull_meV_per_atom": 0, "magnetic_order": "none"}, "notes_on_the_results": {"notes": ["The remaining notes are on the crystal's structure and ground state.", "In r²SCAN, a gap as narrow as this crystal's is often half the real one, or less."]}, "run_times": {"this_property": ["Our DFT code, r²SCAN single point with density of states, 2 runs (10 atoms, 225 k-points, 1,800-point k-mesh for the density of states): 13 s each on 16 vCPUs (AMD EPYC).", "Of these, the runs added for the analysis of the shells (methods run: r²SCAN) used 3.5 vCPU-minutes.", "Of these, the runs added for the analysis of the band edges (methods run: r²SCAN) used 3.5 vCPU-minutes.", "A calculation may also rest on runs that weren't added for it."]}}